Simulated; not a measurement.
{"formula": "Sc2V2Ge2C", "space_group": "I4/mmm", "property": "plasma frequency and Fermi velocity", "method": {"name": "r²SCAN", "program": "The DFT code and BoltzTraP2 26.3.1", "known_error": "In our tests on 28 metals, its plasma frequencies missed the measured ones by 13% in the median and were mostly too high, most of all in the magnets Fe and FeSn, at 1.7 and 2.6 times the measured."}, "notes": ["BoltzTraP2 interpolated the bands from 7729 irreducible k-points. The sums over the Fermi surface are at 300 K, without spin–orbit coupling, averaged over magnetic domains. The plasma frequency is Drude's, unscreened. All electrons are taken to have one mean free path λ, which isn't calculated. Correlations that make electrons heavier are left out.", "These are the figures of the magnetic order that is given, and can change much with that order.", "The remaining notes are on the crystal's structure and ground state.", "r²SCAN can give a metal moments that are too large, or that the real one lacks, and can choose the wrong order."], "caution": "The crystal's structure or ground state is in some doubt; see the notes after the results.", "values": {"plasma_frequency_eV": 1.84, "rms_fermi_velocity_1e5_m_per_s": 2.0, "resistivity_times_mean_free_path_1e-16_ohm_m2": 32.5, "lowest_plasma_frequency_eV": 1.81, "highest_plasma_frequency_eV": 1.85, "resistivity_times_mean_free_path_along_best_axis_1e-16_ohm_m2": 31.1, "resistivity_times_mean_free_path_along_worst_axis_1e-16_ohm_m2": 35.8}, "structure": {"cell": {"a": 3.986, "c": 13.919}, "sites": [["Sc", "4e", 0, 0, 0.163], ["V", "4c", 0, 0.5, 0], ["Ge", "4e", 0, 0, 0.3687], ["C", "2a", 0, 0, 0]], "relaxed_in": "r²SCAN", "starting_structure": "a calculated one from the Alexandria database"}, "ground_state": {"method": "r²SCAN", "program": "dft", "energy_above_hull_meV_per_atom": 0, "magnetic_order": "antiferromagnetic"}, "notes_on_the_results": {"notes": ["The plasma frequency is 1.85 eV in the ab plane and 1.81 along c, with a root mean square of 1.84. On their own k-mesh, these sums have 0.51 states per eV and atom at the Fermi level.", "The resistivity times λ is 31.1 × 10⁻¹⁶ Ω m² in the ab plane and 35.8 along c, with a harmonic mean of 32.5.", "The remaining notes are on the crystal's structure and ground state.", "In its magnetic order, a distortion shifts atoms by up to 0.02 Å, which is averaged out in the structure that is given."]}, "run_times": {"this_property": ["r²SCAN single point with band energies, 34 runs (28 atoms, 245 k-points, spin-polarised): from 1.9 min (bands at 54 k-points) to 6.1 min (bands at 455 k-points) on 16 vCPUs (AMD EPYC), summing to 2.4 h.", "BoltzTraP2, band interpolation and Boltzmann transport, 5 runs (28 atoms): from 3 s (20 bands, 54 irreducible k-points) to 49 s (22 bands, 2,769 irreducible k-points) on 4 vCPUs (AMD EPYC), summing to 69 s.", "BoltzTraP2, band interpolation and Boltzmann transport (28 atoms, 22 bands, 7,729 irreducible k-points): 2.6 min on 32 vCPUs (Intel Xeon).", "Together these used 39 vCPU-hours."]}}